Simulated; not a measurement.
{"formula": "Au6In2Sn", "space_group": "C2/m", "property": "band gap", "method": {"name": "HSE06, without phonons or spin–orbit coupling", "program": "dft", "known_error": "In our tests HSE06 closed several narrow gaps, of up to 0.3 eV, and an optical one of 0.75 eV. A zero can also be false where the real crystal has a lower symmetry."}, "structure": {"cell": {"a": 4.897, "b": 17.069, "c": 4.901, "beta": 118.35}, "sites": [["Au", "4i", 0.3345, 0, 0.1661], ["Au", "8j", 0.1663, 0.1648, 0.332], ["In", "4g", 0, 0.3291, 0], ["Sn", "2c", 0, 0, 0.5]], "relaxed_in": "r²SCAN", "starting_structure": "a calculated one from the Alexandria database"}, "values": {"band_gap_eV": 0.0, "band_gap_with_spin_orbit_eV": null}, "ground_state": {"method": "r²SCAN", "program": "dft", "energy_above_hull_meV_per_atom": 39, "band_gap_eV": 0.0, "band_gap_with_spin_orbit_eV": 0.0, "magnetic_order": "none"}, "notes_on_the_results": {"notes": ["HSE06 with spin–orbit coupling wasn't run, since so plain a metal would have no gap with it either."]}, "run_times": {"this_property": ["HSE06 single point with band energies (9 atoms, 120 k-points, bands at 7 k-points): 36 s on 16 vCPUs (AMD EPYC)."]}}